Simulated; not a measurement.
{"formula": "RbNbOBr4", "space_group": "C2", "property": "lattice thermal conductivity", "of": {"temperature_K": 600}, "method": {"name": "the phonons' Boltzmann equation with three-phonon, four-phonon and isotope scattering, and wave-like tunnelling between branches, on forces from r²SCAN+rVV10", "program": "The DFT code, phono3py 4.13 and FourPhonon 1.3, with our own scripts for the force constants", "known_error": "In our tests near 300 K, some in PBEsol, crystals that were too anharmonic for this method or had imaginary modes came out at 0.3 to 4 times the measured value."}, "notes": ["The crystal is taken as perfectly ordered, and any mixing of its elements on one kind of site, as in a solid solution, would usually lower the conductivity, and greatly if their masses differ widely.", "An element's sites are numbered in the order in which the structure lists them.", "Wavevectors q are in the reciprocal axes of the conventional cell.", "The remaining notes are on the crystal's structure and ground state.", "The gap of a halide in r²SCAN+rVV10 is typically 25 to 35% too narrow, by our tests."], "caution": "Some of these results are doubtful; see the notes after them.", "values": {"conductivity_W_per_m_K": null}, "structure": {"cell": {"a": 13.089, "b": 4.034, "c": 7.834, "beta": 108.17}, "sites": [["Rb", "2a", 0, 0, 0], ["Nb", "2b", 0, 0.568, 0.5], ["O", "2b", 0, 0.0032, 0.5], ["Br", "4c", 0.142, 0.4947, 0.343], ["Br", "4c", 0.148, 0.4964, 0.8026]], "relaxed_in": "r²SCAN+rVV10", "starting_structure": "a calculated one, made by putting other elements into a structure from the Materials Project or the Crystallography Open Database and relaxing it with the learned potential PET-OMat"}, "ground_state": {"method": "r²SCAN+rVV10", "program": "dft", "energy_above_hull_meV_per_atom": 2, "magnetic_order": "none"}, "notes_on_the_results": {"notes": ["The conductivity isn't settled, since at 600 K the calculated widths of its phonons are on average 8.6% of their frequencies, and we trust this perturbation theory only up to 8%. Without four-phonon scattering, whose calculated rates are unsure once they are so high, the mean width would be 5.4%. The fitted force constants give no imaginary phonon.", "The solution itself came to 0.67 W/(m K), as a mean over directions. That and the figures below may be far off, and count as no values. In our tests, crystals that were too anharmonic mostly came out at 0.4 to 0.9 times their measured conductivities, but CuI at 4 times. The force constants were fitted to the forces in 206 randomly displaced supercells, with Born charges found by perturbation theory with r²SCAN.", "By direction, the solution came to 0.30 W/(m K) along a, 1.22 along b and 0.51 along c, and its principal values are 0.27, 0.51 and 1.22. The lowest lies 1° from the normal to b and c. The lowest isn't settled, since much of it is tunnelling between modes, which this method overestimates across weakly bound layers or chains.", "The heat capacity is 1.44 MJ/(m³ K). In displacements as large as classical thermal motion's, the cubic forces are 29% of the harmonic ones. The strongest bonds set that figure, which says little of a loosely held atom. Over all the modes, most of which carry little heat, the phonons' widths are on average 8.6% of their frequencies, and would be 5.4% without four-phonon scattering. Four-phonon collisions make 33% of the scattering of those that carry the heat.", "Half of the heat is carried by phonons below 66 cm⁻¹, and nine tenths below 831, in a spectrum that reaches 917 and whose widest gap runs from 320 to 733. Half is carried by free paths of over 2.3 nm, in modes that hold 3.5% of the heat capacity. Half is carried by phonons that are faster than 2.0 km/s, and half by those that live longer than 0.98 ps. These medians follow whichever modes still carry the heat, so more scattering can raise them.", "By frequency, in steps of 100 cm⁻¹ from zero, the shares of the heat are 57, 5, 9, 1, 0, 0, 0, 12 and 16%, with 1% above 900. By branch, counted from the lowest at each wavevector, the first 6 carry 11, 14, 19, 4, 4 and 1%, and the other 15 together 47%.", "These are the 8 modes with the largest shares of the heat on this mesh of 1,710 wavevectors, each with its number of equivalent wavevectors, its frequency, speed and lifetime, and their joint share: branch 3 at q = (0, 1/19, 0), ×2, 17 cm⁻¹, 3.8 km/s, 19 ps, 2.1%; branch 3 at q = (1/5, 1/19, 0), ×4, 19 cm⁻¹, 3.0 km/s, 11 ps, 1.6%; branch 3 at q = (0, 0, 1/9), ×2, 14 cm⁻¹, 2.8 km/s, 19 ps, 1.3%; branch 3 at q = (1/5, 0, 0), ×2, 11 cm⁻¹, 2.0 km/s, 29 ps, 1.1%; branch 3 at q = (0, 1/19, 1/9), ×4, 21 cm⁻¹, 3.3 km/s, 4.6 ps, 0.7%; branch 3 at q = (1/5, 2/19, 0), ×4, 33 cm⁻¹, 3.5 km/s, 5.1 ps, 0.7%; branch 2 at q = (0, 1/19, 1/9), ×4, 12 cm⁻¹, 1.8 km/s, 16 ps, 0.7%; branch 1 at q = (1/5, 1/19, 0), ×4, 10 cm⁻¹, 1.6 km/s, 17 ps, 0.7%. The modes nearest Γ also stand for the longer waves that the mesh misses, so their shares, and those of the lowest frequencies, depend on the mesh. The four-phonon rates are sampled at random, so the lifetime and share of a mode that is scattered mostly that way can be far off.", "It would be 61% higher without four-phonon scattering, the same with one isotope of each element, and 2% lower by relaxation times, which treat every collision as resisting the flow. Tunnelling between modes gives 19% of it, or 0.12 W/(m K), which is left out of the shares of the heat above. Our own correction for the longest sound waves, which phono3py's mesh samples poorly, gives 5% of the conductivity. In grains of 100 nm, whose walls scatter every phonon, it is 0.63 W/(m K), or 94% as much. That includes 0.12 W/(m K) of tunnelling, which was calculated again with the walls' scattering added to the modes' widths. Of the heat in those grains, tunnelling aside, half is carried below 75 cm⁻¹ and nine tenths below 832, and the lowest three branches carry 41%. Tunnelling isn't calculated again for the mean values without four-phonon scattering and with one isotope of each element, but is held at 0.12 W/(m K).", "By the fitted force constants, the lowest optical mode at Γ is 50 cm⁻¹, with 58% of its kinetic energy on Rb, 23% on Br (12% on Br1 and 11% on Br2) and 15% on Nb; and the lowest mode of the waves that double the cell, at q = (1, 0, 1/2), is 20 cm⁻¹, with 55% of its kinetic energy on Br (31% on Br1 and 25% on Br2) and 45% on Rb. Under 40 cm⁻¹ the fit can be off by tens of cm⁻¹, and can hide a weak instability. A mode can be low because its atoms are heavy, so these shares needn't show which atom is held most loosely.", "At 600 K its phonons are strongly damped. Heat then also shifts their frequencies, which is left out, and can change the value by a third or more.", "A separate calculation of its harmonic spectrum, by frozen waves, found no imaginary mode at its own wavevectors."]}, "run_times": {"this_property": ["Drawing of randomly displaced supercells: 1 s on 4 vCPUs (Intel Xeon).", "r²SCAN+rVV10 single point, 200 runs: from 8 s (21 atoms, 2×2×2 k-mesh) to 31 s (35 atoms, 4 k-points) on 4 vCPUs, summing to 62 min.", "r²SCAN+rVV10 single point, 10 runs (35 atoms): from 11 s (6 k-points) to 20 s (2×2×2 k-mesh) on 16 vCPUs (Intel Xeon), summing to 2.7 min.", "r²SCAN DFPT permittivity and Born charges with their ground state (7 atoms, 80 k-points, further k-points of its own for the field's response): 16 s on 16 vCPUs (Intel Xeon).", "phono3py and FourPhonon, phonon Boltzmann transport with three-phonon scattering and randomly sampled four-phonon processes, after a fit of force constants to given forces (7 atoms, 1,710 three-phonon q-points): 6.4 min on 16 vCPUs (AMD EPYC).", "Together these used 6.6 vCPU-hours."]}}